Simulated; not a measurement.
{"formula": "Ba4ZnIr2O10", "space_group": "Cmc2_1", "property": "relaxed structure and formation energy", "method": {"name": "r²SCAN", "program": "our DFT code", "known_error": "On oxides and halides in our tests, it missed measured formation enthalpies by 0.07 eV per atom and volumes by 1% on average. Its competing phases and elements may have used any of our builds. Put on one zero, their energies agreed within 0.13 meV per atom in nine of ten, but about one magnetic run in fifty ended in another state."}, "notes": ["A learned potential took the relaxation's first steps, and DFT finished it. No distortion of lower symmetry was looked for, except any that an order of spins or orbitals brings, so the crystal may be unstable against one.", "The values with spin–orbit coupling rest on a further run, with no atom moved and the spins started along c. All the others leave it out. In our tests on six compounds, our DFT code and VASP differed by 0.01 eV per atom on average in the coupling's effect on the formation energy.", "The hull is built from a list of measured and predicted phases of these elements, in the same method. Most of those were relaxed by a learned potential and then loosely by DFT, which in a few left the potential's cell as it was.", "In our tests the cohesive energies of 22 transition metals missed by 0.4 eV per atom on average, and a compound carries its elements' errors in proportion.", "A label such as Ba1 counts that element's sites, in the structure's order.", "The formation energy is relative to bcc Ba, hcp Zn, fcc Ir and O₂ molecules.", "Our list of phases has no other structure of this formula, so none was compared.", "Its gap is called direct or indirect in the zone of the magnetic cell, which is twice as large as the crystal's primitive cell and folds its bands.", "The magnetic orders were compared without spin–orbit coupling, which is strong on Ir, and can change which is lowest.", "r²SCAN can choose the wrong magnetic order, or give one to a crystal that really has none."], "caution": "Some of these results are doubtful; see the notes after them.", "values": {"formation_energy_eV_per_atom": -2.04, "energy_above_hull_meV_per_atom": 20, "cohesive_energy_eV_per_atom": 5.11, "band_gap_eV": 0.2, "gap_is_direct": true, "least_direct_gap_eV": 0.2, "density_g_per_cm3": 7.47, "volume_Å3_per_atom": 15.16, "magnetic_order": "antiferromagnetic", "kind_of_order_is_decided_in_this_method": true, "net_moment_μB_per_formula_unit": 0.0, "formation_energy_with_spin_orbit_eV_per_atom": -2.051, "band_gap_with_spin_orbit_eV": 0.24, "dimensions_of_bonding": 3, "is_polar": true, "nearest_neighbours_Å": {"Ir–O": 1.89, "Zn–O": 1.89, "Ba–O": 2.47}, "neighbours": {"Ba1": "11 O at 2.73 to 3.41 Å and 2 Zn at 3.26 Å", "Ba2": "10 O at 2.73 to 3.00 Å", "Ba3": "10 O (1 at 2.47 and 9 at 2.81 to 2.98 Å)", "Ba4": "10 O at 2.66 to 3.02 Å", "Zn": "6 O (5 at 1.89 to 2.14 and 1 at 2.67 Å) [ZnO₆ octahedron, uneven bonds, angles 71 to 116°]", "Ir1 and Ir2": "6 O at 1.89 to 2.09 Å [IrO₆ octahedron, uneven bonds, angles 80 to 98°]", "O1": "1 Ir at 1.89 Å and 5 Ba at 2.73 to 3.41 Å", "O2": "1 Ir at 1.91 Å, 1 Zn at 2.67 Å and 4 Ba (1 at 2.73, 1 at 2.75 and 2 at 2.93 Å)", "O3 and O6": "2 Ir at 2.02 to 2.09 Å (81° apart) and 4 Ba at 2.81 to 2.98 Å", "O4": "1 Zn at 1.89 Å and 4 Ba (1 at 2.47, 1 at 2.66 and 2 at 3.09 Å)", "O5 and O7": "1 Ir at 1.92 to 1.96 Å, 1 Zn at 2.07 to 2.14 Å (Ir–O–Zn 86 to 162°) and 4 Ba at 2.79 to 3.02 Å"}, "shortest_distances_of_other_pairs_Å": {"Ir–Ir": 2.67, "Zn–Ir": 2.8, "Ba–Ir": 3.41, "Ba–Ba": 3.81}, "lowest_mixture_of_other_formulas": [{"formula": "Ba2ZnIrO6", "space_group": "Fm-3m", "share_of_atoms": 0.588, "formation_energy_eV_per_atom": -2.004, "structure_is_from": "Alexandria"}, {"formula": "Ba5Ir2O9", "space_group": "P321", "share_of_atoms": 0.269, "formation_energy_eV_per_atom": -2.23, "structure_is_by_analogy": true}, {"formula": "Ba4Ir3O10", "space_group": "P2_1/c", "share_of_atoms": 0.143, "formation_energy_eV_per_atom": -1.971, "structure_is_from": "the Materials Project"}], "energy_above_that_mixture_meV_per_atom": 20}, "structure": {"cell": {"a": 5.841, "b": 13.456, "c": 13.116}, "sites": [["Ba", "4a", 0, 0.0048, 0], ["Ba", "4a", 0, 0.2206, 0.2428], ["Ba", "4a", 0, 0.2802, 0.5271], ["Ba", "4a", 0, 0.4854, 0.7675], ["Zn", "4a", 0, 0.4029, 0.0381], ["Ir", "4a", 0, 0.1227, 0.7382], ["Ir", "4a", 0, 0.2484, 0.8954], ["O", "4a", 0, 0.0175, 0.2409], ["O", "4a", 0, 0.2048, 0.0339], ["O", "4a", 0, 0.2779, 0.7442], ["O", "4a", 0, 0.4595, 0.5664], ["O", "8b", 0.2245, 0.3544, 0.9193], ["O", "8b", 0.2281, 0.1384, 0.854], ["O", "8b", 0.2396, 0.1328, 0.6381]], "relaxed_in": "r²SCAN", "before_relaxation": {"source": "a guess, made by putting other elements into another crystal's structure, and relaxing or resizing it with learned potentials", "space_group": "Cmc2_1", "cell": {"a": 5.818, "b": 13.382, "c": 13.138}, "sites": [["Ba", "4a", 0, 0.0037, 0], ["Ba", "4a", 0, 0.2134, 0.2367], ["Ba", "4a", 0, 0.2841, 0.5222], ["Ba", "4a", 0, 0.4903, 0.7614], ["Zn", "4a", 0, 0.3962, 0.0367], ["Ir", "4a", 0, 0.1316, 0.7371], ["Ir", "4a", 0, 0.2477, 0.8853], ["O", "4a", 0, 0.0123, 0.2322], ["O", "4a", 0, 0.2077, 0.0268], ["O", "4a", 0, 0.2864, 0.7364], ["O", "4a", 0, 0.4646, 0.5581], ["O", "8b", 0.2249, 0.3514, 0.9141], ["O", "8b", 0.2349, 0.1399, 0.8515], ["O", "8b", 0.2389, 0.1372, 0.6359]]}}, "notes_on_the_results": {"notes": ["Through its 10 to 11 O, each Ba shares faces with 6 to 8 Ba, 1 to 2 Zn and 3 to 4 Ir, edges with 1 to 2 Ba and 0 to 1 Zn, and corners with 6 to 8 Ba, 0 to 2 Zn and 2 to 3 Ir. Through its 6 O, Zn shares faces with 6 Ba and 1 Ir, an edge with 1 Ba, and corners with 4 Ba and 2 Ir. Through its 6 O, Ir1 shares faces with 7 Ba and 1 Ir, and corners with 4 Ba and 2 Zn. Through its 6 O, Ir2 shares faces with 6 Ba, 1 Zn and 1 Ir, and corners with 6 Ba.", "The relaxed crystal is itself among the listed phases, one built by analogy with a form of Ba₄AlIr₂O₁₀.", "Spin–orbit coupling changes the gap by at most a third, and on average narrows the direct gaps by under a third of the least one, so the bands are taken not to be inverted by it. Its band edges weren't searched for again with spin–orbit coupling, so its gap with that may be too wide.", "Without a U, the gap in r²SCAN of a compound with moments on an open d shell can be several times too narrow.", "By the formula's charges, its Ir has four 5d electrons, and in an octahedron spin–orbit coupling usually leaves such an ion with no moment (J = 0). So the real crystal may well have no moments on Ir, and no order of them. In our tests K₂OsBr₆ and Ba₂YIrO₆ kept their moments even with the coupling, though both are really non-magnetic (Warzanowski et al., doi:10.1103/PhysRevB.108.125120, 2023; and Hammerath et al., arXiv:1707.06027, 2017)."]}, "run_times": {"relaxation_and_ground_state": ["The learned potential PET-MAD, first guess at the structure, which DFT may not use (34 atoms): 23 s on 4 vCPUs (AMD EPYC).", "Our DFT code, r²SCAN single point, 3 runs (34 atoms, 16 k-points, spin-polarised): 49 to 71 s each on 4 vCPUs (AMD EPYC), summing to 3.0 min.", "Our DFT code, r²SCAN single point, 24 runs: from 19 s (34 atoms, 72 k-points, light settings) to 1.7 min (68 atoms, 54 k-points, spin-polarised, light settings) on 16 vCPUs, summing to 24 min.", "Our DFT code, r²SCAN relaxation, 6 runs: from 57 s (34 atoms, 80 k-points, 7 steps) to 3.0 min (34 atoms, 80 k-points, spin-polarised, 13 steps) on 16 vCPUs (AMD EPYC), summing to 9.8 min.", "Our DFT code, r²SCAN relaxation (34 atoms, 80 k-points, spin-polarised, 15 steps): 23 min on 16 vCPUs (AMD EPYC).", "Our DFT code, r²SCAN single point with band energies, 3 runs (68 atoms, spin-polarised): from 75 s (12 k-points, bands at 11 k-points) to 4.0 min (40 k-points, bands at 59 k-points) on 16 vCPUs (AMD EPYC), summing to 8.0 min.", "Our DFT code, r²SCAN+SOC single point with band energies (68 atoms, 12 k-points, bands at 11 k-points): 4.1 min on 16 vCPUs (AMD EPYC).", "Together these used 19 vCPU-hours."]}}